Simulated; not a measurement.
{"formula": "SrAuScTe3", "space_group": "P2_1/m", "property": "Seebeck coefficient against doping and temperature", "of": {"carriers": "holes"}, "method": {"name": "Boltzmann equation at a constant relaxation time, on HSE06's bands with spin–orbit coupling, as our own script fitted them to its levels and r²SCAN's", "program": "The DFT code and BoltzTraP2 26.3.1", "known_error": "In our tests on 16 doped crystals with gaps under 1 eV in r²SCAN, it missed 66 measured coefficients by 20 μV/K in the median, and nine in ten by under 70. Our checks add no k-points between the lines that a note describes, so a value can occasionally be off by several times what they show, above all where many bands cross near an edge, as in a supercell."}, "notes": ["Each mass is that of one parabolic band with as many holes and the same conductivity or Seebeck coefficient. Those are of the holes alone, and count the undoped crystal's own among them.", "The values without an axis are for grains of all orientations side by side. In so low a symmetry the axes are the conductivity's principal ones, which are found anew at each doping and temperature.", "While one sign of carrier conducts, the coefficient depends on how the relaxation time changes with energy, and not on its length. The second set of values has scattering in proportion to the density of states, which in doped crystals missed measurements by more, nearly always falling short, and sometimes had the wrong sign.", "The highest power factor is sought among the dopings of 10¹⁷ to 10²¹ per cm³ that give the coefficient the carriers' own sign, and leave the Fermi level within 0.5 eV of the gap.", "Doping only moves the Fermi level in the static crystal's bands, which is crude at 10²¹ per cm³. Phonon drag and polarons are left out, and whether the crystal can be so doped or so heated isn't calculated.", "The remaining notes are on the crystal's structure and ground state.", "Without spin–orbit coupling, a narrow gap in r²SCAN+rVV10 of a compound of Sb, Te, Hg or Tl can be too wide as well as too narrow.", "With spin–orbit coupling a gap in r²SCAN+rVV10 is usually too narrow, so it needn't be nearer the real one than the gap without."], "caution": "Some of these results are doubtful; see the notes after them.", "values": {"net_doping_per_cm3": [1e+18, 1e+19, 1e+20, 1e+21], "seebeck_coefficient_microvolt_per_K": {"300 K": [364, 181, 61, 20], "600 K": [460, 276, 116, 40], "900 K": [184, 325, 164, 60]}, "seebeck_coefficient_with_scattering_by_density_of_states_microvolt_per_K": {"300 K": [302, 124, 21, 4], "600 K": [391, 205, 51, 2], "900 K": [188, 250, 86, 2]}, "seebeck_coefficient_by_axis_microvolt_per_K": {"best conducting": {"300 K": [364, 181, 60, 15], "600 K": [462, 274, 114, 34], "900 K": [297, 327, 159, 54]}, "second": {"300 K": [366, 183, 66, 28], "600 K": [460, 283, 128, 51], "900 K": [-67, 332, 182, 70]}, "third": {"300 K": [364, 182, 61, 26], "600 K": [441, 274, 111, 49], "900 K": [177, 297, 156, 69]}}, "conductivity_over_relaxation_time_1e18_per_ohm_m_s": {"300 K": [0.097, 0.91, 6.9, 31], "600 K": [0.08, 0.77, 6.3, 30], "900 K": [0.16, 0.65, 5.5, 29]}, "conductivity_over_relaxation_time_by_axis_1e18_per_ohm_m_s": {"best conducting": {"300 K": [0.21, 2.0, 15, 57], "600 K": [0.17, 1.6, 13, 56], "900 K": [0.29, 1.4, 11, 55]}, "second": {"300 K": [0.054, 0.51, 4.1, 27], "600 K": [0.046, 0.44, 3.8, 26], "900 K": [0.13, 0.4, 3.5, 25]}, "third": {"300 K": [0.027, 0.26, 2.0, 7.5], "600 K": [0.023, 0.22, 1.8, 7.5], "900 K": [0.055, 0.19, 1.5, 7.4]}}, "undoped_seebeck_coefficient_microvolt_per_K": {"300 K": 186, "600 K": 58, "900 K": 13}, "undoped_seebeck_coefficient_with_scattering_by_density_of_states_microvolt_per_K": {"300 K": 406, "600 K": 146, "900 K": 58}, "undoped_seebeck_coefficient_by_axis_microvolt_per_K": {"best conducting": {"300 K": 552, "600 K": 272, "900 K": 170}, "second": {"300 K": -510, "600 K": -332, "900 K": -263}, "third": {"300 K": 286, "600 K": 142, "900 K": 89}}, "undoped_conductivity_over_relaxation_time_1e18_per_ohm_m_s": {"300 K": 1.8e-05, "600 K": 0.013, "900 K": 0.14}, "undoped_conductivity_over_relaxation_time_by_axis_1e18_per_ohm_m_s": {"best conducting": {"300 K": 3e-05, "600 K": 0.021, "900 K": 0.24}, "second": {"300 K": 1.7e-05, "600 K": 0.012, "900 K": 0.15}, "third": {"300 K": 6.2e-06, "600 K": 0.0043, "900 K": 0.049}}, "undoped_carriers_of_each_sign_per_cm3": {"300 K": 110000000000000.0, "600 K": 8.8e+16, "900 K": 1.2e+18}, "fermi_level_below_the_valence_band_top_eV": {"300 K": [-0.04, 0.03, 0.17, 0.5], "600 K": [-0.15, -0.03, 0.15, 0.49], "900 K": [-0.25, -0.11, 0.11, 0.47]}, "conductivity_mass_in_electron_masses": {"300 K": [0.29, 0.31, 0.41, 0.92], "600 K": [0.36, 0.37, 0.45, 0.94], "900 K": [0.43, 0.44, 0.51, 0.97]}, "seebeck_mass_in_electron_masses": {"300 K": [0.36, 0.38, 0.45, 0.66], "600 K": [0.41, 0.42, 0.47, 0.67], "900 K": [0.46, 0.46, 0.5, 0.68]}, "highest_power_factor_over_relaxation_time_1e10_W_per_m_K2_s": {"300 K": 3.2, "600 K": 8.7, "900 K": 15}, "doping_at_that_power_factor_per_cm3": {"300 K": 2e+19, "600 K": 7e+19, "900 K": 1e+20}, "seebeck_coefficient_at_that_power_factor_microvolt_per_K": {"300 K": 129, "600 K": 141, "900 K": 145}, "gap_of_these_bands_eV": 0.57}, "structure": {"cell": {"a": 8.304, "b": 4.259, "c": 10.095, "beta": 104.6}, "sites": [["Sr", "2e", 0.2146, 0.25, 0.2783], ["Au", "2e", 0.0831, 0.25, 0.591], ["Sc", "2e", 0.6816, 0.25, 0.1667], ["Te", "2e", 0.0863, 0.25, 0.8639], ["Te", "2e", 0.5697, 0.25, 0.8614], ["Te", "2e", 0.7131, 0.25, 0.4595]], "relaxed_in": "r²SCAN+rVV10", "starting_structure": "a calculated one from the Alexandria database"}, "ground_state": {"method": "r²SCAN+rVV10", "program": "dft", "energy_above_hull_meV_per_atom": 26, "magnetic_order": "none"}, "notes_on_the_results": {"notes": ["The bands are r²SCAN's, corrected by a fit to HSE06's own levels at 36 k-points. Near the edges the fit misses a point that is left out of it by about 4 meV, on average.", "The bands have a gap of 0.57 eV, against a gap of 0.23 eV in r²SCAN with spin–orbit coupling. HSE06 was made self-consistent on a thin k-mesh, which can widen a narrow gap by about 0.05 eV.", "Within 0.3 eV of their top, the valence bands have maxima at Γ (one valley).", "The sums count the calculated bands' states within 1.2 eV of the band edges, with BoltzTraP2's limit on the Fermi function's argument (fd._FD_XMAX) set to 60. For the second set, our script finds the mean squared velocity at each energy in bins of 0.005 meV, on up to eight randomly shifted k-meshes.", "BoltzTraP2 interpolated the bands from 422 k-points that symmetry leaves distinct, and misses further points near the edges by about 1 meV. The crystal's lattice planes lie up to 9.8 Å apart, so each k-point near a band edge was put on a line of 12 across the zone, at right angles to those planes. As a check, the sums were repeated with lines of half as many, and with a Fourier series that is smoother from one line to the next, each time with other random shifts. That changes the given tables of Seebeck coefficients and conductivities by 1% or less, with a coefficient's size taken as at least 86 μV/K and at most 500.", "The undoped crystal's own electrons and holes change the coefficient by 10 μV/K or more up to 10¹⁹ per cm³ at 900 K, and the second set's often at heavier doping and lower temperature too. Those values hang on the gap, and on giving electrons and holes the same relaxation time.", "The undoped values hang on the gap, and the coefficient above all on the assumption that electrons and holes have the same relaxation time. At 300 and 600 K they hold only for a perfect crystal, since a real one's defects can outnumber so few carriers."]}, "run_times": {"this_property": ["r²SCAN single point, 2 runs (12 atoms): 17 s (30 k-points) and 35 s (120 k-points) on 4 vCPUs (AMD EPYC).", "r²SCAN single point with band energies (12 atoms, 60 k-points, bands at 120 k-points): 22 s on 16 vCPUs (AMD EPYC).", "r²SCAN single point with band energies, 2 runs (12 atoms, 60 k-points): 21 s (bands at 10 k-points) and 27 s (bands at 21 k-points) on 4 vCPUs (AMD EPYC).", "r²SCAN+SOC single point with band energies, 9 runs (12 atoms, 60 k-points): from 16 s (bands at 5 k-points) to 1.7 min (bands at 45 k-points) on 16 vCPUs, summing to 6.8 min.", "Gaussian-process model of a hybrid's correction to the bands, 3 runs: 1 s each on 4 vCPUs (AMD EPYC), summing to 3 s.", "HSE06+SOC single point with band energies, 3 runs (12 atoms, 12 k-points, light settings): from 1.7 min (bands at 9 k-points) to 2.3 min (bands at 12 k-points) on 32 vCPUs (Intel Xeon), summing to 5.8 min.", "r²SCAN+SOC single point with band energies, 3 runs (12 atoms, 60 k-points): from 2.5 min (bands at 71 k-points) to 2.8 min (bands at 70 k-points) on 16 vCPUs (Intel Xeon), summing to 8.0 min.", "BoltzTraP2, band interpolation and Boltzmann transport, 3 runs (12 atoms, 8 bands): from 12 s to 19 s (both of those: 422 irreducible k-points) on 4 vCPUs (AMD EPYC), summing to 49 s.", "BoltzTraP2, band interpolation and search for valleys (12 atoms, 8 bands, 217 irreducible k-points): 8 s on 4 vCPUs (AMD EPYC).", "Together these used 7.3 vCPU-hours."]}}